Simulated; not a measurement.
{"formula": "Ag6ReF12", "space_group": "R-3", "property": "magnetic ground state among collinear orders", "method": {"name": "r²SCAN", "program": "dft", "known_error": "On oxides and halides that come out as metals without a U in our tests, it told rightly whether a magnet has a net moment or is an antiferromagnet in 25 of 44, and gave moments to 32 of 38 that have no magnetic order. Its competing phases and elements may have used any of our builds. Put on one zero, their energies agreed within 0.13 meV per atom in nine of ten, but about one magnetic run in fifty ended in another state."}, "notes": ["The moments are spins alone, and a site's is that within a sphere whose radius is about 0.4 of its atom's shortest bond. That holds only a third to three quarters of a 4d or 5d ion's spin.", "A label such as F1 counts that element's sites, in the structure's order.", "The values with spin–orbit coupling rest on a further run, with no atom moved and the spins started along c. All the others leave it out.", "The polarisation is averaged over about 0.1 eV.", "Without a U, r²SCAN can turn an insulating oxide or halide with moments into a metal.", "The magnetic orders were compared without spin–orbit coupling, which is strong on Re, and can change which is lowest.", "r²SCAN can give a metal moments that are too large, or that the real one lacks, and can choose the wrong order."], "caution": "Some of these results are doubtful; see the notes after them.", "values": {"magnetic_order": "ferromagnetic", "kind_of_order_is_decided_in_this_method": true, "net_moment_μB_per_formula_unit": 1.0, "magnetisation_T": 0.04, "site_moments_μB": {"Ag": -0.15, "Re": 1.13, "F1": -0.06, "F2": 0.04}, "spin_polarisation_at_fermi_level_percent": 100, "whole_band_gap_of_the_insulating_spin_eV": 1.97, "with_spin_orbit": {"sizes_of_spin_moments_μB": {"Re": 1.09}, "net_spin_moment_μB_per_formula_unit": 0.98}, "without_it_on_the_same_k_points": {"sizes_of_spin_moments_μB": {"Re": 1.13}, "net_spin_moment_μB_per_formula_unit": 1.0}, "list_of_orders": [{"order": "parallel spins", "energy_meV_per_magnetic_atom": 0}, {"order": "spins opposed in 1/6 of the Re–Re pairs at 6.72 Å", "energy_meV_per_magnetic_atom": 13.9}, {"order": "spins opposed in 1/3 of the Re–Re pairs at 6.72 Å", "energy_meV_per_magnetic_atom": 28}, {"order": "spins opposed in 2/3 of the Re–Re pairs at 6.72 Å", "energy_meV_per_magnetic_atom": 44}, {"order": "spins opposed in all of the Re–Re pairs at 6.72 Å", "energy_meV_per_magnetic_atom": 66}]}, "structure": {"cell": {"a": 10.165, "c": 9.823}, "sites": [["Ag", "18f", 0.0323, 0.2462, 0.6427], ["Re", "3a", 0, 0, 0], ["F", "18f", 0.0147, 0.2255, 0.3924], ["F", "18f", 0.057, 0.1784, 0.8933]], "relaxed_in": "r²SCAN", "starting_structure": "a calculated one from the Alexandria database"}, "ground_state": {"method": "r²SCAN", "program": "dft", "energy_above_hull_meV_per_atom": 71}, "notes_on_the_results": {"notes": ["By their coarse meshes of k-points, the list's energies can be several meV off.", "This is the lowest state found from 16 collinear starts. The list's distances and energies, per Re, are from rougher runs with fewer k-points, on the structure relaxed from parallel spins. With the two compared states relaxed and with the full k-points, the best other state of short period (spins opposed in 1/3 of the pairs at 6.72 Å) lies 25 meV per Re higher. An order that turns over less often, as with two layers up and two down, or unevenly, as with one spin in four, lies closer to parallel spins, at +13.1 meV per Re with the full k-points, but isn't counted as the best other state. The list leaves out the state without moments, which lies at +865.", "The Re ions lie on a symmetry axis and, by a rough count from the net moment, may have their d level partly filled. Uniform strains that split it led to no clearly lower state, but no run started from a Jahn–Teller distortion that alternates from ion to ion. So r²SCAN could have missed a gap that needs such a distortion, or an order of the orbitals or charges.", "The ground state's Fermi level lies about 0.2 eV below a gap of about 1.6 eV, with 2 holes between them for every 19 atoms. It is a half-metal, with its gap in the minority spin."]}}